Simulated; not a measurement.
{"formula": "Rh8Pt2Al", "space_group": "C2/m", "property": "relaxed structure and formation energy", "method": {"name": "r²SCAN", "program": "dft", "known_error": "On alloys and other crystals with few anions or none in our tests, it missed measured formation enthalpies by 0.05 eV per atom and volumes by 1.5% on average. Its competing phases and elements may have used any of our builds. Put on one zero, their energies agreed within 0.13 meV per atom in nine of ten, but about one magnetic run in fifty ended in another state."}, "notes": ["A learned potential took the relaxation's first steps, and DFT finished it. No distortion of lower symmetry was looked for, except any that an order of spins or orbitals brings, so the crystal may be unstable against one.", "The values with spin–orbit coupling rest on a further run, with no atom moved. All the others leave it out.", "The hull is built from a list of measured and predicted phases of these elements, in the same method. Most of those were relaxed by a learned potential and then loosely by DFT, which in a few left the potential's cell as it was.", "In our tests the cohesive energies of 22 transition metals missed by 0.4 eV per atom on average, and a compound carries its elements' errors in proportion.", "The states at the Fermi level are averaged over about 0.1 eV.", "A label such as Rh1 counts that element's sites, in the structure's order.", "The formation energy is relative to fcc Rh, fcc Pt and fcc Al.", "Our list of phases has no other structure of this formula, so none was compared."], "values": {"formation_energy_eV_per_atom": -0.209, "energy_above_hull_meV_per_atom": 40, "cohesive_energy_eV_per_atom": 5.53, "band_gap_eV": 0.0, "states_at_fermi_level_per_eV_per_atom": 1.14, "unenhanced_sommerfeld_coefficient_mJ_per_K2_per_mol_of_atoms": 2.69, "density_g_per_cm3": 13.4, "volume_Å3_per_atom": 13.98, "magnetic_order": "none", "formation_energy_with_spin_orbit_eV_per_atom": -0.21, "band_gap_with_spin_orbit_eV": 0.0, "states_at_fermi_level_with_spin_orbit_per_eV_per_atom": 1.14, "dimensions_of_bonding": 3, "is_polar": false, "nearest_neighbours_Å": {"Rh–Al": 2.65, "Rh–Rh": 2.65, "Rh–Pt": 2.69}, "neighbours": {"Rh1": "8 Rh at 2.66 to 2.75 Å, 1 Al at 2.67 Å and 3 Pt (2 at 2.72 and 1 at 2.76 Å) [cuboctahedron]", "Rh2": "1 Al at 2.65 Å, 8 Rh at 2.67 to 2.77 Å and 3 Pt (1 at 2.69 and 2 at 2.71 Å) [cuboctahedron]", "Rh3": "7 Rh at 2.65 to 2.77 Å, 2 Al at 2.69 Å and 3 Pt (1 at 2.73 and 2 at 2.74 Å) [cuboctahedron]", "Rh4": "9 Rh at 2.65 to 2.73 Å, 2 Al at 2.68 Å and 1 Pt at 2.70 Å [cuboctahedron]", "Pt": "10 Rh at 2.69 to 2.76 Å and 2 Pt at 2.75 Å [cuboctahedron]", "Al": "12 Rh at 2.65 to 2.69 Å [cuboctahedron]"}, "shortest_distances_of_other_pairs_Å": {"Al–Al": 3.83, "Pt–Al": 3.85}, "lowest_mixture_of_other_formulas": [{"formula": "Rh", "share_of_atoms": 0.697}, {"formula": "Pt3Al", "space_group": "P4/mbm", "share_of_atoms": 0.242, "formation_energy_eV_per_atom": -0.736, "structure_is_from": "the Materials Project"}, {"formula": "RhAl", "space_group": "Pm-3m", "share_of_atoms": 0.061, "formation_energy_eV_per_atom": -1.167, "structure_is_from": "the Materials Project"}], "energy_above_that_mixture_meV_per_atom": 40}, "structure": {"cell": {"a": 13.774, "b": 3.83, "c": 6.039, "beta": 105.18}, "sites": [["Rh", "4i", 0.0885, 0, 0.4497], ["Rh", "4i", 0.179, 0, 0.9124], ["Rh", "4i", 0.3657, 0, 0.8212], ["Rh", "4i", 0.4567, 0, 0.2705], ["Pt", "4i", 0.2751, 0, 0.361], ["Al", "2a", 0, 0, 0]], "relaxed_in": "r²SCAN", "before_relaxation": {"source": "a calculated one from the Alexandria database", "space_group": "C2/m", "cell": {"a": 13.91, "b": 3.868, "c": 6.099, "beta": 105.21}, "sites": [["Rh", "4i", 0.0888, 0, 0.4498], ["Rh", "4i", 0.1791, 0, 0.9117], ["Rh", "4i", 0.3658, 0, 0.8211], ["Rh", "4i", 0.4564, 0, 0.2707], ["Pt", "4i", 0.2748, 0, 0.361], ["Al", "2a", 0, 0, 0]]}}, "notes_on_the_results": {"notes": ["No lower state came from starting with parallel or opposed spins."]}, "run_times": {"relaxation_and_ground_state": ["The learned potential PET-MAD, first guess at the structure, which DFT may not use (11 atoms): 12 s on 4 vCPUs (AMD EPYC).", "r²SCAN single point, 4 runs (11 atoms): from 18 s (225 k-points, light settings) to 24 s (72 k-points, spin-polarised) on 4 vCPUs (Intel Xeon), summing to 81 s.", "r²SCAN single point, 17 runs: from 7 s (11 atoms, 225 k-points, spin-polarised, light settings) to 61 s (22 atoms, 144 k-points, spin-polarised, light settings) on 16 vCPUs, summing to 4.6 min.", "r²SCAN relaxation (11 atoms, 240 k-points, 4 steps): 13 s on 16 vCPUs (AMD EPYC).", "r²SCAN single point with band energies (11 atoms, 336 k-points, bands at 404 k-points): 15 s on 16 vCPUs (AMD EPYC).", "r²SCAN single point with density of states (11 atoms, 135 k-points, 1,080-point k-mesh for the density of states): 14 s on 16 vCPUs (Intel Xeon).", "r²SCAN+SOC single point with density of states (11 atoms, 135 k-points, 1,080-point k-mesh for the density of states): 40 s on 16 vCPUs (AMD EPYC).", "Together these used 1.7 vCPU-hours."]}}